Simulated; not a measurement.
{"formula": "BaCu", "space_group": "Pnma", "property": "relaxed structure and formation energy", "method": {"name": "r²SCAN", "program": "dft", "known_error": "On alloys and other crystals with few anions or none in our tests, it missed measured formation enthalpies by 0.05 eV per atom and volumes by 1.5% on average. Its competing phases and elements may have used any of our builds. Put on one zero, their energies agreed within 0.13 meV per atom in nine of ten, but about one magnetic run in fifty ended in another state."}, "notes": ["A learned potential took the relaxation's first steps, and DFT finished it. No distortion of lower symmetry was looked for, except any that an order of spins or orbitals brings, so the crystal may be unstable against one.", "In our tests the cohesive energies of 22 transition metals missed by 0.4 eV per atom on average, and a compound carries its elements' errors in proportion.", "The states at the Fermi level are averaged over about 0.1 eV."], "caution": "Some of these results are doubtful; see the notes after them.", "values": {"formation_energy_eV_per_atom": null, "cohesive_energy_eV_per_atom": 2.96, "band_gap_eV": 0.0, "states_at_fermi_level_per_eV_per_atom": 0.43, "unenhanced_sommerfeld_coefficient_mJ_per_K2_per_mol_of_atoms": 1.01, "density_g_per_cm3": 4.7, "volume_Å3_per_atom": 35.46, "magnetic_order": "antiferromagnetic", "kind_of_order_is_decided_in_this_method": true, "net_moment_μB_per_formula_unit": 0.0, "dimensions_of_bonding": 3, "is_polar": false, "nearest_neighbours_Å": {"Cu–Cu": 2.42, "Ba–Cu": 3.23}, "neighbours": {"Ba": "6 Cu at 3.23 to 3.43 Å", "Cu": "2 Cu at 2.42 Å (132° apart) and 6 Ba at 3.23 to 3.43 Å"}, "energy_above_hull_meV_per_atom": null}, "structure": {"cell": {"a": 8.336, "b": 4.436, "c": 7.672}, "sites": [["Ba", "4c", 0.1934, 0.25, 0.1862], ["Cu", "4c", 0.0165, 0.25, 0.5612]], "relaxed_in": "r²SCAN", "before_relaxation": {"source": "a guess, made by putting other elements into another crystal's structure, and relaxing or resizing it with learned potentials", "space_group": "Pnma", "cell": {"a": 8.603, "b": 4.527, "c": 6.468}, "sites": [["Ba", "4c", 0.1815, 0.25, 0.1251], ["Cu", "4c", 0.0264, 0.25, 0.5782]]}}, "notes_on_the_results": {"notes": ["The energy above the hull has no value, since the competing phases weren't searched for spins that no one atom holds, which could lower them too. Nor were the elements, so the formation energy, which such spins could change by much of its size, has no value either. Another structure of this formula, one from the Materials Project in space group P6_3/mmc, lies 46 meV per atom below the crystal's state without spin.", "The crystal's relaxation moved far from the starting structure.", "The spin density's absolute value adds up to 0.25 μB per formula unit, and the moments within atomic spheres, without their signs, to 0.01. Before it's relaxed, this state lies 1.7 meV per atom below the one without spin, and 1.7 on a finer k-mesh. Another pattern of the spins is too close in energy to rank, so the pattern is in doubt, and with it the bands near the Fermi level. DFT often gives a metal weak moments that the real one lacks, so this one's may not be real."]}, "run_times": {"relaxation_and_ground_state": ["The learned potential PET-MAD, first guess at the structure, which DFT may not use (8 atoms): 13 s on 4 vCPUs (Intel Xeon).", "r²SCAN single point, 7 runs (8 atoms): from 11 s (128 k-points, light settings) to 1.9 min (128 k-points, spin-polarised, light settings) on 4 vCPUs (Intel Xeon), summing to 5.6 min.", "r²SCAN single point, 3 runs (spin-polarised, light settings): from 16 s (8 atoms, 128 k-points) to 60 s (16 atoms, 64 k-points) on 16 vCPUs (Intel Xeon), summing to 2.1 min.", "r²SCAN relaxation, 3 runs (8 atoms): from 11 s (320 k-points, 5 steps) to 22 s (144 k-points, 9 steps) on 16 vCPUs, summing to 49 s.", "r²SCAN single point, 27 runs: from 17 s (8 atoms, 64 k-points, light settings) to 14 min (8 atoms, 792 k-points, spin-polarised) on 4 vCPUs (Intel Xeon), summing to 67 min.", "r²SCAN relaxation (8 atoms, 360 k-points, spin-polarised, 5 steps): 8.2 min on 4 vCPUs (Intel Xeon).", "r²SCAN single point with band energies (8 atoms, 360 k-points, bands at 174 k-points, spin-polarised): 5.8 min on 4 vCPUs (Intel Xeon).", "Together these used 6.5 vCPU-hours."]}}